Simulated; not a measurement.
{"formula": "Cs2AlF5", "space_group": "Pmn2_1", "property": "refractive index and optical absorption", "method": {"name": "r²SCAN by independent particles, moved to HSE06's gap, without excitons, local fields, phonons or spin–orbit coupling", "program": "dft", "known_error": "In our tests on 54 crystals with direct gaps over 1.2 eV, it missed the refractive index measured below the gap by 3% on average, while Abbe numbers were about a quarter too high, and absorption near the edge was often only half the measured."}, "notes": ["The onsets rest on HSE06's gap, which is too narrow in such halides, and leave out excitons, which lower a real edge and so take back part of that error. In our tests on five, that gap lay from 1.5 eV under the measured edge of absorption to 0.3 above it.", "The remaining notes are on the crystal's structure and ground state.", "The gap of a halide in r²SCAN is typically 25 to 35% too narrow, by our tests."], "structure": {"cell": {"a": 6.323, "b": 12.727, "c": 11.46}, "sites": [["Cs", "2a", 0, 0.0096, 0], ["Cs", "2a", 0, 0.2343, 0.3303], ["Cs", "2a", 0, 0.3537, 0.9554], ["Cs", "2a", 0, 0.5618, 0.682], ["Cs", "2a", 0, 0.6644, 0.0372], ["Cs", "2a", 0, 0.819, 0.3317], ["Al", "2a", 0, 0.0899, 0.6649], ["Al", "2a", 0, 0.5281, 0.3241], ["Al", "2a", 0, 0.8775, 0.6716], ["F", "2a", 0, 0.1574, 0.7973], ["F", "2a", 0, 0.4408, 0.1973], ["F", "2a", 0, 0.6184, 0.4459], ["F", "2a", 0, 0.8122, 0.8059], ["F", "2a", 0, 0.9809, 0.5493], ["F", "4b", 0.1867, 0.9849, 0.7282], ["F", "4b", 0.209, 0.1539, 0.5965], ["F", "4b", 0.2031, 0.6089, 0.2559], ["F", "4b", 0.2101, 0.8105, 0.607], ["F", "4b", 0.2032, 0.4479, 0.3924]], "relaxed_in": "r²SCAN", "starting_structure": "a measured one from the Crystallography Open Database"}, "values": {"refractive_index_at_long_wavelengths": 1.46, "electronic_permittivity": 2.12, "refractive_index_at_589_nm": 1.46, "birefringence_at_long_wavelengths": 0.001, "birefringence_at_589_nm": 0.001, "abbe_number": 96, "onset_of_direct_absorption_at_1_per_μm_eV": 8.59, "onset_above_band_gap_eV": 0.51, "onset_of_direct_absorption_at_10_per_μm_eV": 9.99, "direct_absorption_at_589_nm_per_μm": 0, "efficiency_of_an_ideal_solar_cell_0.5_μm_thick_by_direct_absorption_percent": 0.0}, "ground_state": {"method": "r²SCAN", "program": "dft", "energy_above_hull_meV_per_atom": 0, "magnetic_order": "none"}, "notes_on_the_results": {"notes": ["Every transition is moved up by 1.20 eV, which makes the least direct gap 8.12 eV, as in HSE06. The band gap in HSE06 is 8.08 eV, and without phonons nothing is absorbed between the two.", "The transition across r²SCAN's least direct gap, at Γ, is weak: its Kane energy 2|p|²/m is 0.07 eV, as a mean over polarisations (0.05 along a, 0.00 along b and 0.15 along c). That is summed over the 3 transitions within about 0.03 eV of the lowest. The first transition at that point whose mean Kane energy is 1 eV or more lies 1.60 eV higher.", "Direct absorption that is under 1 per μm, but can still matter in a thick piece, begins at the least direct gap of 8.12 eV.", "The polarisations' onsets lie close together: their spread, from where one reaches 1 per μm to where all do, is 0.07 eV.", "Up to 15 eV, the mean ε₂, smoothed by 0.1 eV, has a peak of 1.8 at 11.6 eV."]}, "run_times": {"this_property": ["HSE06 single point with band energies (48 atoms, 4 k-points, bands at 7 k-points): 49 s on 32 vCPUs (AMD EPYC).", "r²SCAN single point with independent-particle optics (48 atoms, 24 k-points, 12-point k-mesh for the optics, 374 bands, k·p interpolation between the k-points): 1.8 min on 16 vCPUs (AMD EPYC).", "r²SCAN single point with independent-particle optics (48 atoms, 24 k-points, 1 k-point for the optics, 128 empty bands): 54 s on 16 vCPUs (AMD EPYC).", "Together these used 69 vCPU-minutes."]}}